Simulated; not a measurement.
{"guest": "Ni", "face": "Co(0001)", "about": "Ni in place of Co, from the face inwards. That bears on whether it gathers at the face of a growing film of Co, or is buried in it.", "method": "Plane-wave PAW DFT in VASP 6.6.1, with its usual datasets at 450 eV. rev-vdW-DF2 made the structures, from the proposals of the learned potential PET-MAD. RPBE, BEEF-vdW and r²SCAN+rVV10 are single points on those, with all lengths scaled to each one's own lattice. The face is an ideal one, in a small cell with no other defect, and energies are electronic unless they say otherwise. The slab is Co54, 10.0 Å thick with its lowest 18 atoms held, in a cell of 0.48 nm² by 23.5 Å. Its k-mesh is 3×3 for structures and 5×5 for energies, which are extrapolated from a Gaussian smearing of 0.2 eV, and have a dipole correction. The slab is a ferromagnet in every run, and rev-vdW-DF2's nonlocal term has its form for spin. Against rev-vdW-DF2's, lengths are +1.7% in RPBE, +1.2% in BEEF-vdW, -0.2% in r²SCAN+rVV10. The guest is counted from ferromagnetic solid Ni, and the atom that it replaces from ferromagnetic solid Co.", "search": "One Co atom was replaced in each of 3 of its planes. At each site, PET-MAD relaxed 32 starts up to 1.5 Å off the site, and DFT the lowest one or two that stayed within 2.4 Å of it and left the other atoms on theirs. Any structure in which whole planes of the film had slid was set aside, even if lower, since these values are for the unfaulted film. The guest may be lower between the atoms, on top of the face, or where a neighbour has filled the site, none of which is sought here, and nor is any barrier.", "known_errors": ["Our check against measurements, mostly quoted ones, had only lone atoms in pure metals, with no halogen and only two on a lattice site. It added the interstitials' zero-point energies. For the deepest H's energy against the enthalpy of solution in the bulk, in 14 cases (H), rev-vdW-DF2 was off by a mean 0.11 eV (24% of their mean size), and by 21% in the changes between them, which met our mark. The first figure is 42% in RPBE, 52% in BEEF-vdW and 23% in r²SCAN+rVV10. For the face's state against the deepest, beside the enthalpy of segregation, in 15 cases (C, S, Si and H), rev-vdW-DF2 was off by a mean 0.29 eV (23% of their mean size), and by 56% in the changes between them, which missed our mark. The first figure is 25% in RPBE, 25% in BEEF-vdW and 30% in r²SCAN+rVV10. Those on a lattice site were off by 0.70 eV (50%) and 0.75 eV (79%), against measurements that we had marked beforehand as weak.", "In random samples, the differences between a case's states and tops moved by a mean 0.01 eV (1% of their mean size) and at most 0.10 eV, in 174 cases, with two more k-points each way in rev-vdW-DF2. Lone atoms' formation energies then moved by a mean 0.01 eV (1% of their mean size) and at most 0.14 eV, in 171 cases. The Bader charges' grid wasn't tested.", "Our DFT code, a second code with its own datasets, differed on the energies between states and tops by a mean 0.02 eV (1% of their mean size) and at most 0.14 eV, in 122 cases, and in r²SCAN+rVV10 by a mean 0.02 eV (1% of their mean size) and at most 0.15 eV, in 122 cases. It didn't repeat the formation energies.", "On lattice sites, a larger slab moved those differences in rev-vdW-DF2 by a mean 0.11 eV (13% of their mean size) and at most 0.53 eV, in 18 cases, and the formation energies by a mean 0.09 eV (5% of their mean size) and at most 0.59 eV, in 20 cases.", "Between the atoms, a larger slab moved those differences in rev-vdW-DF2 by a mean 0.08 eV (4% of their mean size) and at most 0.37 eV, in 9 cases, and the formation energies by a mean 0.05 eV (4% of their mean size) and at most 0.20 eV, in 9 cases.", "With three times the starts, on the same potential, 1 of 119 states and 1 of 15 tops were new or over 0.05 eV lower."], "sites": [{"site_under_the_outermost_atoms_Å": 0.0, "the_guest_lies": "in the site", "formation_energy_eV": {"rev-vdW-DF2": -0.14, "RPBE": -0.12, "BEEF-vdW": -0.13, "r²SCAN+rVV10": -0.11, "range": "0.03 eV, 24% of their mean size", "signs": "agree"}, "energy_over_that_at_4.0_Å_eV": {"rev-vdW-DF2": -0.09, "RPBE": -0.09, "BEEF-vdW": -0.1, "r²SCAN+rVV10": -0.08, "range": "0.02 eV, of values near zero", "signs": "agree"}, "in_rev-vdW-DF2": {"move_off_the_site_Å": 0.04, "height_over_the_clean_face's_outermost_atoms_Å": 0.04, "nearest_neighbours_Å": {"Co": [2.44, 2.44, 2.44, 2.47, 2.47, 2.47, 2.47, 2.47, 2.47]}, "bader_charge_e": -0.15, "largest_move_of_a_film_atom_Å": 0.01, "change_of_the_cell's_moment_μB": -0.9, "it_and_its_neighbours_Å": "Ni 0.00 0.00 0.04; Co 1.23 0.71 -1.94; Co 0.00 -1.43 -1.94; Co -1.23 0.71 -1.94; Co 2.47 0.00 -0.01; Co 1.24 -2.14 0.00; Co 1.24 2.14 -0.01; Co -1.24 -2.14 -0.01; Co -2.47 0.00 -0.01; Co -1.24 2.14 -0.01"}}, {"site_under_the_outermost_atoms_Å": 1.9, "the_guest_lies": "in the site", "formation_energy_eV": {"rev-vdW-DF2": 0.0, "RPBE": 0.02, "BEEF-vdW": 0.03, "r²SCAN+rVV10": 0.01, "range": "0.03 eV, of values near zero", "signs": "too near zero to tell"}, "energy_over_that_at_4.0_Å_eV": {"rev-vdW-DF2": 0.05, "RPBE": 0.06, "BEEF-vdW": 0.06, "r²SCAN+rVV10": 0.04, "range": "0.02 eV, of values near zero", "signs": "agree"}, "in_rev-vdW-DF2": {"move_off_the_site_Å": 0.02, "height_over_the_clean_face's_outermost_atoms_Å": -1.96, "nearest_neighbours_Å": {"Co": [2.43, 2.43, 2.43, 2.46, 2.46, 2.46, 2.48, 2.48, 2.48, 2.48, 2.48, 2.48]}, "bader_charge_e": -0.11, "largest_move_of_a_film_atom_Å": 0.01, "change_of_the_cell's_moment_μB": -0.8, "it_and_its_neighbours_Å": "Ni 0.00 0.00 -1.96; Co 0.00 1.43 0.00; Co -1.24 -0.72 0.00; Co 1.24 -0.72 0.00; Co 0.00 1.43 -3.97; Co 1.24 -0.71 -3.97; Co -1.24 -0.71 -3.97; Co 1.24 2.15 -1.94; Co -1.24 2.15 -1.94; Co 2.48 0.00 -1.94; Co -2.48 0.00 -1.94; Co 1.24 -2.14 -1.94; Co -1.24 -2.14 -1.94"}}, {"site_under_the_outermost_atoms_Å": 4.0, "the_guest_lies": "in the site", "formation_energy_eV": {"rev-vdW-DF2": -0.06, "RPBE": -0.04, "BEEF-vdW": -0.03, "r²SCAN+rVV10": -0.03, "range": "0.03 eV, of values near zero", "signs": "too near zero to tell"}, "in_rev-vdW-DF2": {"move_off_the_site_Å": 0.01, "height_over_the_clean_face's_outermost_atoms_Å": -3.95, "nearest_neighbours_Å": {"Co": [2.45, 2.45, 2.45, 2.47, 2.47, 2.47, 2.48, 2.48, 2.48, 2.48, 2.48, 2.48]}, "bader_charge_e": -0.13, "largest_move_of_a_film_atom_Å": 0.01, "change_of_the_cell's_moment_μB": -0.9, "it_and_its_neighbours_Å": "Ni 0.00 0.00 -3.95; Co 1.24 0.71 -5.95; Co 0.00 -1.43 -5.95; Co -1.24 0.71 -5.95; Co 1.24 0.72 -1.94; Co 0.00 -1.43 -1.94; Co -1.24 0.72 -1.94; Co 1.24 2.14 -3.97; Co 2.48 0.00 -3.97; Co -1.24 -2.15 -3.97; Co -1.24 2.14 -3.97; Co -2.48 0.00 -3.97; Co 1.23 -2.15 -3.97"}}], "run_times": ["rev-vdW-DF2 single points on a crystal at several volumes in VASP, 2 runs (1 to 2 atoms): 356 to 432 s each on 16 vCPUs (AMD EPYC).", "RPBE single points on a crystal at several volumes in VASP, 2 runs (1 to 2 atoms): 41 to 76 s each on 16 vCPUs (AMD EPYC).", "BEEF-vdW single points on a crystal at several volumes in VASP, 2 runs (1 to 2 atoms): 380 to 399 s each on 16 vCPUs (AMD EPYC).", "r²SCAN+rVV10 single points on a crystal at several volumes in VASP, 2 runs (1 to 2 atoms): 106 to 214 s each on 16 vCPUs (AMD EPYC).", "a search with the learned potential PET-MAD, 4 runs (54 atoms): 45 to 66 s each on 16 vCPUs (AMD EPYC).", "rev-vdW-DF2 relaxation of a slab in VASP, with the learned potential PET-MAD choosing the steps, 5 runs (54 atoms): 1,982 to 3,364 s each on 16 vCPUs (AMD EPYC, Intel Xeon).", "rev-vdW-DF2 single point on a slab in VASP, with Bader's charges by critic2, 4 runs (54 atoms): 1,948 to 4,102 s each on 16 vCPUs (AMD EPYC).", "RPBE, BEEF-vdW and r²SCAN+rVV10 single points on a slab in VASP, 4 runs (54 atoms): 5,947 to 8,311 s each on 16 vCPUs (AMD EPYC, Intel Xeon)."]}